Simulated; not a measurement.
{"formula": "BaIrIn4", "space_group": "Pmma", "property": "phonon spectrum", "method": {"name": "harmonic phonons by finite displacements in r²SCAN", "program": "The DFT code for the forces and phonopy 4.13 for the interpolation, with our own scripts for the force constants and sums", "known_error": "In our tests on crystals that r²SCAN makes metals without moments, the entropy at 298 K was typically 2% from the measured one and at worst 13% too low (13 crystals), the highest optical frequency at Γ, without any longitudinal shift, typically 4% and at worst 14% (14), and the zone's boundary wasn't tested."}, "notes": ["The force constants are from frozen waves at 9 distinct wavevectors, on a superlattice that is at least 17 Å across.", "The electrons are smeared by 0.15 eV, which weakens any anomaly that comes from the Fermi surface.", "The sums over the modes are given whether or not the crystal survives to each temperature, and leave out anharmonicity, thermal expansion and the electrons' part.", "The k-points can move a metal's low modes far: in our tests a denser mesh raised one by half in one metal, and made a large imaginary one real in another.", "An instability that the Fermi surface causes between the calculated wavevectors could be missed, as could a weak one to a uniform strain.", "The Debye temperature is that of a Debye spectrum with the same mean frequency, and can lie far from the usual one, which rests on the sound waves.", "The dispersion's lines are in the reciprocal axes of the conventional cell, and run from Γ up to the wave that doubles the primitive cell. A point with * is interpolated, which is least sure for the lowest branches, and can make a real mode imaginary.", "Wavevectors q are in the reciprocal axes of the conventional cell.", "The values leave out spin–orbit coupling."], "structure": {"cell": {"a": 8.705, "b": 4.416, "c": 8.006}, "sites": [["Ba", "2e", 0.25, 0, 0.395], ["Ir", "2e", 0.25, 0, 0.8191], ["In", "2a", 0, 0, 0], ["In", "2f", 0.25, 0.5, 0.0567], ["In", "4j", 0.0695, 0.5, 0.7055]], "relaxed_in": "r²SCAN", "starting_structure": "a measured one from the Crystallography Open Database"}, "values": {"has_imaginary_modes": false, "highest_frequency_cm-1": 231, "optical_frequencies_at_gamma_cm-1": [47, 56, 56, 58, 64, 67, 69, 74, 76, 80, 90, 94, 94, 96, 97, 99, 103, 104, 109, 110, 110, 110, 112, 115, 119, 119, 136, 136, 141, 143, 149, 217, 231], "frequencies_at_zone_boundary_cm-1": {"q = (0, 0, 1/2)": [24, 38, 38, 46, 47, 50, 68, 69, 70, 73, 75, 76, 76, 79, 84, 87, 88, 90, 99, 101, 106, 109, 111, 112, 114, 118, 118, 123, 128, 135, 136, 137, 138, 148, 218, 231], "q = (1/2, 0, 0)": [31, 31, 42, 42, 55, 55, 59, 59, 72, 72, 74, 74, 86, 86, 89, 89, 92, 92, 104, 104, 106, 106, 114, 114, 115, 115, 118, 118, 124, 124, 141, 141, 143, 143, 226, 226], "q = (1/2, 0, 1/2)": [39, 39, 49, 49, 52, 52, 63, 63, 74, 74, 75, 75, 83, 83, 86, 86, 89, 89, 94, 94, 105, 105, 108, 108, 118, 118, 122, 122, 132, 132, 139, 139, 142, 142, 226, 226], "q = (0, 1/2, 1/2)": [39, 47, 55, 57, 60, 63, 66, 69, 69, 72, 76, 76, 77, 83, 89, 92, 94, 95, 96, 104, 104, 106, 109, 118, 120, 121, 123, 125, 134, 135, 136, 139, 144, 147, 225, 230], "q = (0, 1/2, 0)": [40, 53, 56, 57, 60, 71, 71, 73, 74, 74, 75, 76, 80, 83, 87, 89, 95, 96, 96, 100, 105, 106, 111, 114, 117, 119, 125, 126, 133, 137, 138, 140, 141, 150, 225, 229], "q = (1/2, 1/2, 1/2)": [52, 52, 54, 54, 62, 62, 64, 64, 74, 74, 76, 76, 78, 78, 82, 82, 92, 92, 104, 104, 106, 106, 111, 111, 119, 119, 130, 130, 130, 130, 140, 140, 145, 145, 227, 227], "q = (1/2, 1/2, 0)": [53, 53, 53, 53, 62, 62, 67, 67, 74, 74, 78, 78, 83, 83, 85, 85, 93, 93, 102, 102, 102, 102, 112, 112, 119, 119, 132, 132, 132, 132, 140, 140, 146, 146, 227, 227]}, "dispersion_cm-1": {"(ζ, 0, 0)": {"ζ = 0": [0, 0, 0, 47, 56, 56, 58, 64, 67, 69, 73, 76, 80, 90, 94, 94, 96, 97, 99, 103, 104, 109, 110, 110, 110, 112, 115, 119, 119, 136, 136, 141, 143, 149, 217, 231], "ζ = 1/4*": [16, 22, 31, 43, 53, 58, 58, 66, 67, 70, 74, 76, 85, 87, 91, 91, 93, 94, 100, 105, 106, 106, 112, 112, 114, 114, 115, 118, 121, 134, 138, 140, 141, 148, 220, 230], "ζ = 1/2": [31, 31, 42, 42, 55, 55, 59, 59, 72, 72, 74, 74, 86, 86, 89, 89, 92, 92, 104, 104, 106, 106, 114, 114, 115, 115, 118, 118, 124, 124, 141, 141, 143, 143, 226, 226]}, "(0, ζ, 0)": {"ζ = 0": [0, 0, 0, 47, 56, 56, 58, 64, 67, 69, 73, 76, 80, 90, 94, 94, 96, 97, 99, 103, 104, 109, 110, 110, 110, 112, 115, 119, 119, 136, 136, 141, 143, 149, 217, 231], "ζ = 1/4*": [41, 42, 53, 56, 59, 61, 63, 67, 70, 71, 71, 73, 74, 84, 85, 90, 91, 94, 96, 97, 104, 112, 113, 116, 117, 117, 125, 127, 130, 132, 138, 139, 141, 147, 222, 230], "ζ = 1/2": [40, 53, 56, 57, 60, 71, 71, 73, 74, 74, 75, 76, 80, 83, 87, 89, 95, 96, 96, 100, 105, 106, 111, 114, 117, 119, 125, 126, 133, 137, 138, 140, 141, 150, 225, 229]}, "(0, 0, ζ)": {"ζ = 0": [0, 0, 0, 47, 56, 56, 58, 64, 67, 69, 73, 76, 80, 90, 94, 94, 96, 97, 99, 103, 104, 109, 110, 110, 110, 112, 115, 119, 119, 136, 136, 141, 143, 149, 217, 231], "ζ = 1/4*": [16, 23, 30, 42, 51, 58, 60, 64, 67, 76, 76, 76, 78, 88, 89, 89, 90, 93, 100, 101, 106, 106, 110, 111, 113, 117, 119, 121, 122, 136, 136, 139, 140, 149, 217, 231], "ζ = 1/2": [24, 38, 38, 46, 47, 50, 68, 69, 70, 73, 75, 76, 76, 79, 84, 87, 88, 90, 99, 101, 106, 109, 111, 112, 114, 118, 118, 123, 128, 135, 136, 137, 138, 148, 218, 231]}}, "density_of_states": {"bin_width_cm-1": 20, "percent_of_modes": [0, 3, 12, 19, 18, 19, 16, 6, 0, 0, 0, 5]}, "mean_frequency_cm-1": 101, "mean_frequency_by_element_cm-1": {"Ba": 84, "Ir": 105, "In": 104}, "debye_temperature_of_the_mean_frequency_K": 194, "widest_gap_cm-1": 67, "branch_groups": [{"branches": 34, "range_cm-1": [0, 150], "kinetic_energy_percent": {"In": 66, "Ba": 18, "Ir": 16}}, {"branches": 2, "range_cm-1": [217, 231], "kinetic_energy_percent": {"In": 79, "Ir": 21}}], "zero_point_energy_meV_per_atom": 18.8, "vibrational_free_energy_meV_per_atom": {"50 K": 17, "100 K": 10, "200 K": -20, "298 K": -61, "600 K": -233, "1000 K": -521}, "vibrational_entropy_J_per_K_mol_atoms": {"50 K": 8.0, "100 K": 20.1, "200 K": 35.7, "298 K": 45.3, "600 K": 62.5, "1000 K": 75.2}, "isochoric_heat_capacity_J_per_K_mol_atoms": {"50 K": 13.5, "100 K": 20.7, "200 K": 23.7, "298 K": 24.4, "600 K": 24.8, "1000 K": 24.9}, "isochoric_specific_heat_at_298_K_J_per_g_K": 0.185, "mean_on_site_force_constant_N_per_m": {"Ba": 64, "Ir": 147, "In": 87}, "rms_displacement_along_one_axis_at_298_K_Å": {"Ba": 0.106, "Ir": 0.083, "In": 0.103}, "rms_displacement_along_one_axis_at_0_K_Å": {"Ba": 0.041, "Ir": 0.032, "In": 0.041}, "rms_displacement_by_axis_at_298_K_Å": {"Ba": {"a": 0.124, "b": 0.096, "c": 0.096}, "Ir": {"a": 0.078, "b": 0.083, "c": 0.089}, "In": {"a": 0.1, "b": 0.101, "c": 0.109}}}, "ground_state": {"method": "r²SCAN", "program": "dft", "energy_above_hull_meV_per_atom": 2, "magnetic_order": "none"}, "notes_on_the_results": {"notes": ["The zone's boundary is listed only where a wave doubles the cell. The softest mode there has 71% of its kinetic energy on In, 18% on Ir and 11% on Ba, and moves the atoms mostly along a. In moves furthest."]}, "run_times": {"this_property": ["r²SCAN single point, 76 runs: from 22 s (12 atoms, 432 k-points) to 4.6 min (48 atoms, 108 k-points) on 16 vCPUs, summing to 2.7 h.", "phonopy, phonon spectrum and thermal properties from given force constants (12 atoms): 2 s on 4 vCPUs (AMD EPYC).", "phonopy, phonon density of states from given force constants (12 atoms): 2 s on 4 vCPUs (AMD EPYC).", "phonopy, phonon dispersion from given force constants (12 atoms): 2 s on 4 vCPUs (AMD EPYC).", "Together these used 43 vCPU-hours."]}}